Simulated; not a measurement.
{"formula": "CrPSe2S2", "space_group": "C2/m", "property": "electric field gradients and quadrupole couplings", "method": {"name": "r²SCAN+rVV10", "program": "dft", "known_error": "In our tests on 74 crystals, none a known magnet or with a U, 83 quadrupole couplings lay typically 10% from the measured ones, but small ones can be far off, and in four salts with nearly degenerate d orbitals Fe's Mössbauer splittings were mostly 1.6 to 3 times too large."}, "notes": ["The gradients are for atoms at rest. Vzz is the tensor's principal value of largest size. A coupling is the size of eQVzz/h, for the isotope's tabulated quadrupole moment Q (Stone, IAEA, INDC(NDS)-0833, 2021). A site's number counts its element's sites in the structure's order.", "The gradients are those of the magnetic state, whose order, uneven filling of the orbitals or slight distortion can give a site a gradient or an asymmetry that the structure's symmetry forbids. Where it makes a site's atoms differ, the largest is given. An NQR line leaves out the hyperfine field of that order, which would split it.", "The remaining notes are on the crystal's structure and ground state.", "Without a U, the gap in r²SCAN+rVV10 of a compound with moments on an open d shell can be several times too narrow.", "r²SCAN+rVV10 can choose the wrong magnetic order, or give one to a crystal that really has none."], "caution": "Some of these results are doubtful; see the notes after them.", "values": {"sites": {"Cr": {"Vzz_1e21_V_per_m2": -2.76, "asymmetry": 0.22, "isotope": "53Cr", "quadrupole_coupling_size_MHz": 10.0, "highest_NQR_line_MHz": 5.04}, "P": {"Vzz_1e21_V_per_m2": 2.47, "asymmetry": 0.85}, "Se": {"Vzz_1e21_V_per_m2": 42.5, "asymmetry": 0.51}, "S1": {"Vzz_1e21_V_per_m2": 14.8, "asymmetry": 0.21, "Vzz_axis": "at 13° to its shortest bond (to P)", "isotope": "33S", "quadrupole_coupling_size_MHz": 24.9, "highest_NQR_line_MHz": 12.5}, "S2": {"Vzz_1e21_V_per_m2": 16.7, "asymmetry": 0.3, "Vzz_axis": "along a (towards a neighbouring P)", "isotope": "33S", "quadrupole_coupling_size_MHz": 28.0, "highest_NQR_line_MHz": 14.2}}}, "structure": {"cell": {"a": 11.099, "b": 7.341, "c": 6.447, "beta": 91.85}, "sites": [["Cr", "4g", 0, 0.2468, 0], ["P", "4i", 0.2056, 0, 0.8374], ["Se", "8j", 0.1331, 0.2459, 0.6927], ["S", "4i", 0.1278, 0, 0.1295], ["S", "4i", 0.394, 0, 0.8208]], "relaxed_in": "r²SCAN+rVV10", "starting_structure": "a calculated one, made by putting other elements into a structure from the Materials Project or the Crystallography Open Database and relaxing it with the learned potential PET-OMat"}, "ground_state": {"method": "r²SCAN+rVV10", "program": "dft", "energy_above_hull_meV_per_atom": 22, "magnetic_order": "antiferromagnetic"}, "notes_on_the_results": {"notes": ["By Löwdin's projections, S1's p orbital along the axis of Vzz holds 1.20 electrons, and the two across it 1.61 each on average; S2's p orbital along the axis of Vzz holds 1.20 electrons, and the two across it 1.68 each on average. These counts move charge from anions to cations, so they compare only between sites with like neighbours, and to about 0.03 electron. In our tests such counts followed large changes of a gradient, but not always those of about 10%.", "Where the asymmetry is near 1, Vzz's sign and axis say little.", "The remaining notes are on the crystal's structure and ground state.", "The crystal lies 22 meV per atom above another structure of this formula, one from OQMD in space group C2/m too but with its atoms arranged differently."]}, "run_times": {"this_property": ["r²SCAN+rVV10 single point with electric field gradients (24 atoms, 80 k-points, spin-polarised): 43 s on 16 vCPUs (AMD EPYC).", "r²SCAN+rVV10 single point (24 atoms, 80 k-points, spin-polarised): 43 s on 16 vCPUs (AMD EPYC).", "Together these used 23 vCPU-minutes."]}}